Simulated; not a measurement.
{"formula": "MoTe2", "space_group": "R3m", "property": "vacancy", "of": {"defect": "Mo vacancy", "charge": 0}, "method": {"name": "r²SCAN+rVV10 supercell, relaxed in a fixed cell", "program": "dft", "known_error": "In 25 pure metals the vacancy's energy was 0.3 eV from the measured one on average and up to 1.1 eV off, and five vacancies other than O's in compounds with a gap were 0.2 to 1.1 eV too low; no alloy or metallic compound was checked, and of magnetic compounds only two oxides, whose O vacancies were 0.3 and 0.9 eV too high."}, "notes": ["It is in a supercell of 75 atoms that repeats every 12.5 Å.", "In the compound the chemical potential of Mo is at most its element's, and wherever it is lower, the vacancy costs less by as much.", "Only the neutral defect was calculated, though in a crystal with a gap a charged one may cost less.", "The values leave out spin–orbit coupling.", "The remaining notes are on the crystal's structure and ground state.", "Without spin–orbit coupling, a narrow gap in r²SCAN+rVV10 of a compound of Sb, Te, Hg or Tl can be too wide as well as too narrow."], "values": {"formation_energy_with_its_atom_put_in_its_element_eV": 3.89, "the_same_with_no_atom_moved_eV": 4.15, "element_as": "bcc Mo (space group Im-3m)", "change_of_net_moment_muB": 0.0}, "structure": {"cell": {"a": 3.546, "c": 21.336}, "sites": [["Mo", "3a", 0, 0, 0], ["Te", "3a", 0, 0, 0.2494], ["Te", "3a", 0, 0, 0.4174]], "relaxed_in": "r²SCAN+rVV10", "starting_structure": "a calculated one from the Alexandria database"}, "ground_state": {"method": "r²SCAN+rVV10", "program": "dft", "energy_above_hull_meV_per_atom": 0, "magnetic_order": "none"}, "notes_on_the_results": {"notes": ["Relaxing moves the nearest atoms: 6 Te by 0.14 to 0.29 Å inwards. The only distance that shortens by 0.4 Å or more, to under 3.6 Å, is Te–Te, from 3.58 to 2.83 Å.", "Some of its spins oppose each other, with up to 0.6 μB on one atom. The crystal's gap in r²SCAN+rVV10 is 0.91 eV, and the vacancy leaves 4.0 empty states in it, about 0.5 eV above the valence band. Further empty levels lie down to about 0.2 eV under the conduction band.", "A learned potential (PET-OMat) gave DFT its first guess, and found no other low minimum by pushing the atoms around this vacancy. From the undistorted crystal, DFT reached the same energy. Six further starting structures for DFT had a new bond or two between the vacancy's anions. Those gave no clearly lower form. Also relaxed: the same site from a starting structure with bonded anions, 0.16 eV higher (its largest move is Te's 0.28 Å and its shortest new contact is Te–Te at 3.03 Å)."]}, "run_times": {"this_property": ["The learned potential PET-OMat, relaxations of a supercell with a vacancy (74 atoms, 1 defect position): 32 s on 16 vCPUs (AMD EPYC).", "r²SCAN+rVV10 relaxation in a fixed cell, 19 runs (2×2×2 k-mesh): from 1.7 min (74 atoms, 7 steps) to 33 min (74 atoms, spin-polarised, 20 steps) on 16 vCPUs, summing to 98 min.", "r²SCAN+rVV10 single point, 25 runs (74 atoms, 2×2×2 k-mesh, spin-polarised): 71 s to 6.6 min each on 16 vCPUs (AMD EPYC), summing to 72 min.", "r²SCAN+rVV10 single point, 2 runs (3 atoms): 6 s (200 k-points) and 8 s (675 k-points) on 4 vCPUs (AMD EPYC).", "r²SCAN+rVV10 single point (74 atoms, 3×3×3 k-mesh, spin-polarised): 5.2 min on 32 vCPUs (AMD EPYC).", "Together these used 48 vCPU-hours.", "Its runs, timed or not, include those on the perfect crystal, but not any shared ones behind its element's energy."]}}